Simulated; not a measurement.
{"material": "amorphous Hf₄₆Al₃₈Si₁₆ oxide", "family": "amorphous high-κ oxides", "design": {"base": "Hf", "second": "Al", "second_percent": 38, "third": "Si", "third_percent": 16, "fourth": null, "fourth_percent": 0, "nitrogen": 0}, "nominal_atomic_percent": {"Al": 13.52, "Hf": 16.37, "O": 64.41, "Si": 5.69}, "method": "The learned potential PET-MAD-S 1.6 cooled 6 melts of about 103 atoms (starting temperature 3700 to 4300 K) at 81 to 95 K/ps, with its pressure corrected to DFT's, to 45% of their starting temperature, and then to 300 K in a few ps. r²SCAN+rVV10 then relaxed each glass's atoms and volume at 0 K. Springs kept the hot anions from pairing. So fast a quench leaves more disorder than a real glass has, and the composition may really crystallise or unmix. VASP then calculated the cells in r²SCAN+rVV10 at one k-point, without spin. A cell counts as relaxed if no force is over 0.15 eV/Å. A learned potential proposes how the ions follow a strain or a field, and directions in which it slides are pinned. That can leave one cell's modulus a fifth too high. The moduli are Voigt's averages, an upper bound. Neighbours are counted within 1.32 times the cation's usual distance to its three nearest anions, and their means are over the cations. The mean bond length averages each kind of bond's median. The formation energy is from the elements' crystals and molecules, whose runs had their own cutoff and k-meshes, with no correction. The electrons' responses are plain r²SCAN's. The spectrum is of independent electrons on a finer mesh, with the empty bands raised by HSE06's shift. Tauc's line is fitted where α is 30,000 to 200,000 per cm, and no gap is given where it ends well below the cells' lowest transitions. The index is at 633 nm, from ε∞ in a finite field, with that spectrum's dispersion.", "check_against_measurements": {"summary": "Against measurements on dense films and bulk glasses of oxides and oxynitrides, this method's mean error, and its root-mean-square error in a change, were: density 1% low and 5% (45 cases); Young's modulus 18% low and 21% (29 cases); index 1% high and 3% (34 cases); dielectric constant κ 3% low and 37% (76 cases); Tauc gap 13% low and 23% (31 cases, and 1 with no value). Over amorphous materials of all sorts, they were 1% high and 2% for 50 bond lengths, and 1% high and 13% for 53 coordination numbers. No formation energy or thermal conductivity was compared.", "properties": {"density": {"bar": "met", "least_change_taken_as_resolved": "12%"}, "Young's modulus": {"bar": "missed, with an error in a change of 21% (23% among films), against a bar of 11% and 64% for predicting no change", "least_change_taken_as_resolved": "26%"}, "refractive index": {"bar": "missed, with an error in a change of 4.1% among films, against a bar of 3.5% and 19% for predicting no change", "least_change_taken_as_resolved": "7%"}, "dielectric constant κ": {"bar": "missed, with an error in a change of 37% (45% among films), against a bar of 15% and 90% for predicting no change", "least_change_taken_as_resolved": "57%"}, "Tauc gap": {"bar": "missed, with an error in a change of 23%, against a bar of 9% and 39% for predicting no change", "least_change_taken_as_resolved": "26%"}, "mean bond length": {"bar": "missed, with an error in a change of 2.7% among films, against a bar of 2% and 22% for predicting no change", "least_change_taken_as_resolved": "4%"}, "mean coordination number": {"bar": "missed, with an error in a change of 13% (15% among films), against a bar of 10% and 69% for predicting no change", "least_change_taken_as_resolved": "17%"}}}, "density_g_per_cm3": {"mean": 6.308, "standard_error": 0.101, "cells": 6}, "youngs_modulus_gpa": {"mean": 131.674, "standard_error": 7.979, "cells": 6}, "refractive_index": {"mean": 1.878, "standard_error": 0.009, "cells": 4}, "static_dielectric_constant": {"mean": 12.873, "standard_error": 0.591, "cells": 4}, "tauc_gap_ev": {"mean": 5.738, "standard_error": 0.07, "cells": 4}, "mean_coordination": {"mean": 5.359, "standard_error": 0.069, "cells": 6}, "mean_bond_length_angstrom": {"mean": 1.954, "standard_error": 0.006, "cells": 6}, "formation_energy_ev_per_atom": {"mean": -3.401, "standard_error": 0.011, "cells": 6}, "reuss_lower_bound_on_youngs_modulus_gpa": 114.906, "neighbours": {"Al": {"O": {"number": 4.667, "median_distance_angstrom": 1.813}}, "Hf": {"O": {"number": 6.406, "median_distance_angstrom": 2.109}}, "O": {"Al": {"number": 0.985, "median_distance_angstrom": 1.813}, "Hf": {"number": 1.626, "median_distance_angstrom": 2.109}, "Si": {"number": 0.352, "median_distance_angstrom": 1.629}}, "Si": {"O": {"number": 4.0, "median_distance_angstrom": 1.629}}}, "spectrum": {"note": "Near and below the gap it includes the defect states that so fast a quench leaves.", "photon_energy_ev": [4.7, 5.2, 5.7, 6.2, 6.7, 7.2, 7.7, 8.2, 8.7], "epsilon_2": [0.0, 0.0, 0.016, 0.21, 0.763, 1.585, 2.537, 3.14, 3.334]}, "notes_on_the_results": {"remarks": ["HSE06's highest filled and lowest empty levels at Γ, which may be a defect's, lie 5.50, 5.67, 5.50, 5.83 eV apart in the cells. It puts the six levels on each side of the gap 1.16 eV further apart, on average, than r²SCAN does.", "Tauc's line is fitted to the cells' mean r²SCAN spectrum of independent electrons, raised by that much, where α is 30,000 to 200,000 cm⁻¹. α first reaches 10,000 cm⁻¹ at 5.95 eV and 100,000 cm⁻¹ at 6.65 eV.", "The cells' own indices are 1.879, 1.883, 1.852, 1.897, and those cells' mean density is 6.372 g/cm³."]}, "run_times": ["melt and quench on the learned potential PET-MAD-S 1.6 (with VASP's single points, to correct its pressure), 6 runs (101 to 104 atoms): 2,910 to 8,757 s each on 4 vCPUs (AMD EPYC, Intel Xeon).", "r²SCAN+rVV10 relaxation in VASP, 6 runs (101 to 104 atoms): 232 to 738 s each on 16 vCPUs (AMD EPYC, Intel Xeon).", "r²SCAN response to a field in VASP, 4 runs (104 atoms): 679 to 1,542 s each on 16 vCPUs (AMD EPYC, Intel Xeon).", "r²SCAN+rVV10 force constants in VASP, 4 runs (104 atoms): 521 to 804 s each on 16 vCPUs (AMD EPYC, Intel Xeon).", "r²SCAN+rVV10 elastic constants in VASP, 6 runs (101 to 104 atoms): 720 to 1,093 s each on 16 vCPUs (AMD EPYC, Intel Xeon).", "HSE06 levels in VASP, 4 runs (104 atoms): 199 to 289 s each on 16 vCPUs (AMD EPYC).", "r²SCAN optical spectrum in VASP, 4 runs (104 atoms): 376 to 650 s each on 16 vCPUs (AMD EPYC, Intel Xeon)."]}